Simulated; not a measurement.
{"formula": "TaNi12Sn3", "space_group": "P4/mmm", "property": "relaxed structure and formation energy", "method": {"name": "r²SCAN", "program": "dft", "known_error": "On alloys and other crystals with few anions or none in our tests, it missed measured formation enthalpies by 0.05 eV per atom and volumes by 1.5% on average. Its competing phases and elements may have used any of our builds. Put on one zero, their energies agreed within 0.13 meV per atom in nine of ten, but about one magnetic run in fifty ended in another state."}, "notes": ["A learned potential took the relaxation's first steps, and DFT finished it. No distortion of lower symmetry was looked for, except any that an order of spins or orbitals brings, so the crystal may be unstable against one.", "The values with spin–orbit coupling rest on a further run, with no atom moved. All the others leave it out.", "The hull is built from a list of measured and predicted phases of these elements, in the same method. Most of those were relaxed by a learned potential and then loosely by DFT, which in a few left the potential's cell as it was.", "In our tests the cohesive energies of 22 transition metals missed by 0.4 eV per atom on average, and a compound carries its elements' errors in proportion.", "The states at the Fermi level are averaged over about 0.1 eV.", "A label such as Ni1 counts that element's sites, in the structure's order.", "The formation energy is relative to bcc Ta, ferromagnetic fcc Ni and grey Sn.", "Our list of phases has no other structure of this formula, so none was compared.", "r²SCAN puts grey tin, the reference for Sn, about 0.1 eV per atom too far below white tin, the metal (against the real difference in Mehl et al., arXiv:2010.07168). So a metal's formation energy can be about 0.1 eV too high for each Sn atom, as our fit to measured intermetallics also finds, with a wide scatter. That changes its energy above the hull only where elemental Sn is a competing phase."], "values": {"formation_energy_eV_per_atom": -0.193, "energy_above_hull_meV_per_atom": 0, "cohesive_energy_eV_per_atom": 4.79, "band_gap_eV": 0.0, "states_at_fermi_level_per_eV_per_atom": 0.22, "unenhanced_sommerfeld_coefficient_mJ_per_K2_per_mol_of_atoms": 0.52, "density_g_per_cm3": 10.39, "volume_Å3_per_atom": 12.4, "magnetic_order": "none", "formation_energy_with_spin_orbit_eV_per_atom": -0.194, "band_gap_with_spin_orbit_eV": 0.0, "states_at_fermi_level_with_spin_orbit_per_eV_per_atom": 0.22, "dimensions_of_bonding": 3, "is_polar": false, "nearest_neighbours_Å": {"Ni–Ni": 2.54, "Ta–Ni": 2.54, "Ni–Sn": 2.59}, "neighbours": {"Ta": "12 Ni (8 at 2.54 and 4 at 2.60 Å) [cuboctahedron]", "Ni1": "8 Ni at 2.54 Å and 4 Ta at 2.60 Å [cuboctahedron]", "Ni2, Ni3 and Ni5": "4 Sn at 2.59 to 2.61 Å and 8 Ni at 2.60 to 2.62 Å [cuboctahedron]", "Ni4": "2 Ta at 2.54 Å, 8 Ni (2 at 2.54, 4 at 2.60 and 2 at 2.62 Å) and 2 Sn at 2.65 Å [cuboctahedron]", "Sn1 and Sn2": "12 Ni at 2.59 to 2.65 Å [cuboctahedron]"}, "shortest_distances_of_other_pairs_Å": {"Ta–Sn": 3.66, "Sn–Sn": 3.67, "Ta–Ta": 3.68}, "lowest_mixture_of_other_formulas": [{"formula": "TaNi15Sn4", "space_group": "P4/mmm", "share_of_atoms": 0.625, "formation_energy_eV_per_atom": -0.181, "structure_is_from": "Alexandria"}, {"formula": "TaNi9Sn2", "space_group": "P4/mmm", "share_of_atoms": 0.375, "formation_energy_eV_per_atom": -0.211, "structure_is_from": "Alexandria"}], "energy_above_that_mixture_meV_per_atom": -1}, "structure": {"cell": {"a": 3.678, "c": 14.667}, "sites": [["Ta", "1a", 0, 0, 0], ["Ni", "1c", 0.5, 0.5, 0], ["Ni", "1d", 0.5, 0.5, 0.5], ["Ni", "2h", 0.5, 0.5, 0.2464], ["Ni", "4i", 0, 0.5, 0.1195], ["Ni", "4i", 0, 0.5, 0.3737], ["Sn", "1b", 0, 0, 0.5], ["Sn", "2g", 0, 0, 0.2495]], "relaxed_in": "r²SCAN", "before_relaxation": {"source": "a calculated one from the Alexandria database", "space_group": "P4/mmm", "cell": {"a": 3.723, "c": 14.819}, "sites": [["Ta", "1a", 0, 0, 0], ["Ni", "1c", 0.5, 0.5, 0], ["Ni", "1d", 0.5, 0.5, 0.5], ["Ni", "2h", 0.5, 0.5, 0.2461], ["Ni", "4i", 0, 0.5, 0.1191], ["Ni", "4i", 0, 0.5, 0.3736], ["Sn", "1b", 0, 0, 0.5], ["Sn", "2g", 0, 0, 0.2492]]}}, "notes_on_the_results": {"notes": ["The relaxed crystal is itself among the listed phases, one from Alexandria.", "No lower state came from starting with parallel or opposed spins."]}, "run_times": {"relaxation_and_ground_state": ["The learned potential PET-OMat, first guess at the structure, which DFT may not use (16 atoms): 17 s on 4 vCPUs (AMD EPYC).", "r²SCAN single point, 8 runs (16 atoms): from 17 s (196 k-points, light settings) to 60 s (196 k-points, spin-polarised, light settings) on 4 vCPUs (Intel Xeon), summing to 4.6 min.", "r²SCAN single point, 4 runs: from 13 s (16 atoms, 196 k-points, spin-polarised, light settings) to 73 s (32 atoms, 100 k-points, spin-polarised, light settings) on 16 vCPUs, summing to 2.2 min.", "r²SCAN relaxation (16 atoms, 196 k-points, 5 steps): 7 s on 16 vCPUs (AMD EPYC).", "r²SCAN single point with band energies (16 atoms, 256 k-points, bands at 123 k-points): 12 s on 16 vCPUs (AMD EPYC).", "r²SCAN single point with density of states (16 atoms, 98 k-points, 784-point k-mesh for the density of states): 17 s on 16 vCPUs (Intel Xeon).", "r²SCAN+SOC single point with density of states (16 atoms, 98 k-points, 784-point k-mesh for the density of states): 28 s on 16 vCPUs (AMD EPYC).", "Together these used 73 vCPU-minutes."]}}